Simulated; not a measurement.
{"title": "SnCl₂(g) → SnCl₂*, at neighbouring atoms of two dimers in one row (bare Si and bare Si) on Si(001)-2×1", "sort": "addition to dangling bonds", "process": "epitaxy on Si from the vapour, or its doping, pretreatment or contamination", "equation": "SnCl₂(g) → SnCl₂*", "surface": "Si(001)-2×1: rows of dimers, eight to a cell. It is clean. The site is neighbouring atoms of two dimers in one row (Si and Si), which are bare. In the equation, * marks a group on the surface.", "molecules": ["tin dichloride"], "series": [{"series": "addition to dangling bonds, as the reaction changes (crystal: Si; face: (001)-2×1; cover of the other sites: none; at neighbouring atoms of two dimers in one row (bare Si and bare Si))", "what_changes": "the reaction", "here": "SnCl₂(g) → SnCl₂*"}, {"series": "addition to dangling bonds, as the site changes (reaction: SnCl₂(g) → SnCl₂*; crystal: Si; face: (001)-2×1; cover of the other sites: none)", "what_changes": "the site", "here": "at neighbouring atoms of two dimers in one row (bare Si and bare Si)"}, {"series": "addition to dangling bonds, as the crystal changes (reaction: SnCl₂(g) → SnCl₂*; face: (001)-2×1; cover of the other sites: none; site: neighbouring atoms of two dimers in one row)", "what_changes": "the crystal", "here": "Si, at neighbouring atoms of two dimers in one row (bare Si and bare Si)"}, {"series": "addition to dangling bonds, as the site's atoms change (reaction: SnCl₂(g) → SnCl₂*; crystal: Si; face: (001)-2×1; cover of the other sites: none; site: neighbouring atoms of two dimers in one row)", "what_changes": "the site's atoms", "here": "at neighbouring atoms of two dimers in one row (bare Si and bare Si)"}], "method": {"slab": "The slab has 7 atomic layers, and was built at the bulk's r²SCAN+rVV10 lattice constants. Its lowest two layers are held, as is the underside's ending of H. The top's reconstruction and cover were chosen, and weren't tested against others. For this record DFT relaxed all but the 64 held atoms of the slab's 144 (Si₁₁₂H₃₂), in a periodic cell of 15.37 by 15.37 Å at 90° (2.36 nm²) that is 27.5 Å high. Any DFT that went into making the slab beforehand, as for its lattice constants, was done in our DFT code, another plane-wave PAW code.", "dft": "Plane-wave PAW DFT in VASP 6.6.1, with a cutoff of 500 eV, the single k-point (0.25, 0.25), Gaussian smearing of 0.02 eV and a dipole correction. Each gas is one molecule in a box, at the same cutoff. The PAW datasets are VASP's Cl_h, H_GW, Si and Sn_d, whose projectors are applied in real space on slabs. Structures were converged on r²SCAN+rVV10's own forces, to 0.03 eV/Å unless a doubt says otherwise, by our optimiser, in which a learned potential only chooses the next point. Each energy is then a single point from a fresh start, with its total moment held at a whole number. Where a closed shell on a slab had orbitals that polarise easily, or a narrow gap, a start with opposed moments was tried too, and a triplet if that won, if the gap was narrow or, in r²SCAN+rVV10, if one atom had filled and empty levels close together. A molecule with a small gap was tried at other total moments. Other methods began from r²SCAN+rVV10's moments, and on a slab kept an open shell's total. The lowest state is given, and that search can miss a lower one. The values in HSE06-D3(BJ), rev-vdW-DF2 and RPBE are such single points on r²SCAN+rVV10's structures, and not those methods' own minima or saddles. RPBE has no dispersion term, so can put a state that dispersion binds, as it does a large adsorbed molecule, far too high. Short launches in RPBE start each run, seed its spins, and print the charges of r²SCAN+rVV10's orbitals, which they then hold still. Their energies and forces, of which VASP can warn, aren't used.", "search": "Paths were searched with the potential PET-MAD (PET-MAD-S 1.6, learned from r²SCAN without spin), with D3(BJ) added. From 1 choice of reacting atoms it relaxed 80 poses with the bonds half made, tried to climb from 9 of them to saddles, and drove the bonds from 10 other starts, and found 5 paths, repeats included. One of the lowest paths was then tried in DFT. A lower path, or another reaction altogether, may exist. Any barrier between the gas and the path's start wasn't searched for in DFT.", "zero_point_terms": "They are harmonic, from the vibrations of 10 atoms at and around the reacting bonds, with all the others held. Each is for r²SCAN+rVV10's own states, and needn't suit a method whose value is between others. DFT's are from central differences of 0.03 Å, which soften the turning of an X–H, so that a free H₂'s or HF's reads up to about 200i cm⁻¹. "}, "known_errors": ["This sort of step missed our check against measurements. Against the measured activation energy of acetylene's sticking on Si(001), with zero-point terms added and the lowest of our mechanisms, r²SCAN+rVV10 was 0.50 eV too low (311% of its size). On the same structures the error was 0.48 eV (302%) in HSE06-D3(BJ), 0.41 eV (255%) in rev-vdW-DF2, 0.01 eV (6%) in RPBE. An apparent activation energy of sticking is only a rough measure of the saddle's energy from the gas. These checks, and any counts of repeated searches, are from calculations in our DFT code, another code. On our DFT code's structures for 81 cases, VASP's barriers and energies differed from that code's by a mean 0.016 eV in r²SCAN+rVV10 (1.4% of their mean size), by 0.009 eV or less in HSE06-D3(BJ) and RPBE (under 1%), and by 0.031 eV in rev-vdW-DF2 (3%). In the 38 quickest of 64 cases that were repeated whole, r²SCAN+rVV10's values differed by a median 0.013 eV (1%). But three of those searches ended with another path or site, and had values up to fourfold, or 1.5 eV, apart.", "In 94 random steps of this kind, a second search with two to four times the tries found a path more than 0.1 eV lower, or one with no barrier, in 6, where barriers averaged 1.0 eV. Six slower ones hadn't ended, and neither search can find a mechanism that wasn't among its routes.", "In our DFT code, a finer k-mesh moved barriers and reaction energies by under 0.01 eV on average (under 1%), and by 0.17 eV at most.", "Energies are electronic ones, extrapolated to no smearing, with no zero-point, thermal or entropy terms and no spin–orbit coupling. They hold for this slab and coverage, and the slab's size wasn't varied for this case."], "doubts": ["Some of these results are doubtful; see the notes after them."], "reacting_bonds": {"site_and_mechanism": "the Sn atom bridges the two sites", "bonds_to_form": ["Sn145–Si11", "Sn145–Si15"]}, "outcome": "No barrier was found along this path. DFT followed it downhill to the reacted state. It starts 0.28 eV below the reactants apart, with the gas's nearest atom 4.1 Å from one of the surface's.", "values": [{"quantity": "barrier from the path's start to its end", "definition": "No saddle was found, in r²SCAN+rVV10. The other methods didn't test that.", "eV": {"r²SCAN+rVV10": 0.0}}, {"quantity": "reaction energy, with further reactions", "definition": "The energy of the path's end less that of the reactants apart. It's negative where the step releases energy. The product is the minimum in which this path ends, and may not be the lowest. It isn't that of the equation as written, since other bonds have changed too (in the path's end, Si12–Cl146 and Si16–Sn145 formed, and Sn145–Cl146 parted).", "eV": {"r²SCAN+rVV10": -2.36, "HSE06-D3(BJ)": -2.32, "rev-vdW-DF2": -2.06, "RPBE": -1.38}, "agreement": "The slab's 3 methods with dispersion agree on the sign, and span 0.30 eV, or 13% of r²SCAN+rVV10's value. RPBE, without dispersion, has the same sign as r²SCAN+rVV10.", "zero_point_term_to_add_eV": {"r²SCAN+rVV10": 0.04}}], "notes": ["HSE06-D3(BJ)'s exact exchange is on VASP's coarser grid (PRECFOCK = Fast). "], "states": {"about": "All of these are r²SCAN+rVV10's, unless a key names another method. An atom's number is its place in the cell, and a bonded neighbour is any atom within about 1.3 times the sum of the covalent radii, which at a saddle can be a mere contact. Energies count from the surface before the step, with any arriving gas far away. A slab's gap and edges are those of the whole thin slab at its k-points, surface states and underside included, so they aren't the material's own. Those points omit Γ, so they can overstate even the slab's gap, and serve only to compare states. Where a molecule has no bound empty level, its LUMO is a state of its box. The dipole is the whole cell's, and is positive where its positive end is on top. Bader's charges are left out where their basins were doubtful, and on a slab with covalent bonds between like atoms, where their signs can mislead. Hirshfeld's are on another scale, and are usually several times smaller. ", "in_order": [{"state": "the surface before the step", "is": "a minimum", "bonded_neighbours_Å": {"Si11": "Si12 2.34, Si23 2.39, Si27 2.39", "Si15": "Si27 2.33, Si31 2.33, Si16 2.34"}, "hirshfeld_charges_e": {"Si11": -0.08, "Si15": 0.1}, "gap_eV": {"r²SCAN+rVV10": 0.58, "HSE06-D3(BJ)": 0.94}, "band_edges_from_the_vacuum_eV": {"r²SCAN+rVV10": {"highest_filled": -5.35, "lowest_empty": -4.77}, "HSE06-D3(BJ)": {"highest_filled": -5.5, "lowest_empty": -4.56}}, "dipole_e_Å": -0.33}, {"state": "the arriving gas", "is": "a molecule of SnCl₂", "bonded_neighbours_Å": {"Sn145": "Cl147 2.37, Cl146 2.37"}, "hirshfeld_charges_e": {"Sn145": 0.47}, "homo_lumo_gap_eV": {"r²SCAN+rVV10": 3.51, "HSE06-D3(BJ)": 4.14}}, {"state": "the path's start", "is": "no minimum, but the point from which DFT's free relaxation began, as the potential's search placed it", "energy_eV": -0.28, "lengths_Å": {"Sn145–Si11": 4.31, "Sn145–Si15": 4.13}}, {"state": "the path's end", "is": "a minimum", "energy_eV": -2.36, "lengths_Å": {"Sn145–Si11": 2.92, "Sn145–Si15": 2.62}, "bonded_neighbours_Å": {"Si11": "Si27 2.36, Si12 2.40, Si23 2.41, Sn145 2.92", "Si15": "Si27 2.31, Si31 2.33, Si16 2.44, Sn145 2.62", "Sn145": "Cl147 2.37, Si15 2.62, Si16 2.78, Si11 2.92"}, "hirshfeld_charges_e": {"Si11": 0.01, "Si15": -0.03, "Sn145": 0.27}, "gap_eV": {"r²SCAN+rVV10": 0.64, "HSE06-D3(BJ)": 1.0}, "dipole_e_Å": -0.65, "other_bonds_since_the_reactants": "Si12–Cl146 and Si16–Sn145 formed, and Sn145–Cl146 parted"}]}, "structures": {"about": "Positions in Å of the reacting groups and the atoms that hold them, with the vacuum along +z. The slab is periodic in its plane, so two bonded atoms may be printed a cell apart. The minima and saddles are r²SCAN+rVV10's.", "the path's start": "Si11 8.32 7.69 15.26; Si12 10.55 7.69 14.55; Si15 8.66 11.53 14.55; Si16 10.89 11.53 15.28; Si23 7.79 5.87 13.81; Si27 7.78 9.50 13.80; Si31 7.79 13.55 13.80; Sn145 8.42 10.49 18.54; Cl146 9.87 9.10 19.80; Cl147 7.75 11.90 20.33", "the path's end": "Si11 8.57 7.90 14.98; Si12 10.96 7.67 14.85; Si15 8.30 11.56 14.77; Si16 10.72 11.36 15.06; Si23 7.79 5.89 13.90; Si27 7.78 9.63 13.60; Si31 7.75 13.60 13.79; Sn145 9.00 10.11 16.84; Cl146 11.72 7.74 16.79; Cl147 9.01 10.57 19.16"}, "notes_on_the_results": {"doubts": ["By the path's end, Si12–Cl146 and Si16–Sn145 formed, and Sn145–Cl146 parted too. The equation doesn't show that, and the energies include it."]}, "run_times": ["relaxations with the learned potential PET-MAD and D3(BJ) (144 atoms): 48 s on 8 vCPUs (AMD EPYC).", "r²SCAN+rVV10 relaxation in VASP, with the learned potential PET-MAD choosing the steps, 2 runs (144 atoms): 600 to 1,065 s each on 32 vCPUs (AMD EPYC).", "r²SCAN+rVV10 single point in VASP, after a rough start in RPBE, 4 runs (144 to 147 atoms): 917 to 3,042 s each on 32 vCPUs (AMD EPYC, Intel Xeon).", "search for the step's paths with the learned potential PET-MAD and D3(BJ) (147 atoms): 2,343 s on 16 vCPUs (AMD EPYC).", "r²SCAN+rVV10 relaxation of a molecule in VASP, with the learned potential PET-MAD choosing the steps (3 atoms): 163 s on 8 vCPUs (AMD EPYC).", "r²SCAN+rVV10 single point of a molecule in VASP, after a rough start in RPBE (3 atoms): 235 s on 8 vCPUs (AMD EPYC).", "r²SCAN+rVV10 search for saddles and their ends in VASP, with the learned potential PET-MAD choosing the steps (147 atoms): 8,244 s on 32 vCPUs (AMD EPYC).", "rev-vdW-DF2 single point of a molecule in VASP, after a rough start in RPBE (3 atoms): 114 s on 8 vCPUs (Intel Xeon).", "RPBE single point of a molecule in VASP, after a rough start in RPBE (3 atoms): 69 s on 8 vCPUs (AMD EPYC).", "HSE06-D3(BJ) single point of a molecule in VASP, after a rough start in RPBE (3 atoms): 37 s on 8 vCPUs (AMD EPYC).", "rev-vdW-DF2 single point in VASP, after a rough start in RPBE, 2 runs (144 to 147 atoms): 630 to 1,298 s each on 16 vCPUs (AMD EPYC).", "RPBE single point in VASP, after a rough start in RPBE, 2 runs (144 to 147 atoms): 668 to 727 s each on 16 vCPUs (AMD EPYC).", "HSE06-D3(BJ) single point in VASP, after a rough start in RPBE, 2 runs (144 to 147 atoms): 1,834 to 9,922 s each on 32 vCPUs (AMD EPYC).", "r²SCAN+rVV10 force constants by finite differences in VASP, 2 runs (144 to 147 atoms): 6,245 to 10,666 s each on 32 vCPUs (AMD EPYC).", "r²SCAN+rVV10 force constants by finite differences in VASP (3 atoms): 526 s on 8 vCPUs (AMD EPYC)."]}